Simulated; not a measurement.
{"material": "LuPd", "structure_type": "space group Pm-3m", "space_group": "Pm-3m (221)", "method": "Plane-wave PAW DFT, on a perfect, fully ordered crystal. r²SCAN, PBEsol and RPBE each relaxed it at 0 K within its space group, and searched its primitive cell for a lower electronic or magnetic state. Each keeps its own lattice. The main method is r²SCAN, whose lattice and moments any further method takes, with no such search. Spin–orbit coupling is left out unless it's named. The linearised Boltzmann equation was solved with harmonic phonons and their couplings from density-functional perturbation theory. It leaves out thermal expansion, anharmonicity, defects, and scattering by other electrons or by spins. A mean resistivity is that of the mean conductivity. A mean free path is the Fermi surface's ρλ over the resistivity, unless it's weighted by the current.", "lab_check": "This method missed its lab check. At room temperature the main method differed from the measured phonon-limited resistivities of 10 compounds by a factor of 1.6 on average (7 too low). Studies of one compound can differ by 70%. It differed from 16 less certain values, most of which include defects' resistance, by a factor of 1.9 on average (15 too low).", "conventional_cell_by_method": {"r²SCAN": {"a_A": 3.416}, "PBEsol": {"a_A": 3.3896}, "RPBE": {"a_A": 3.4836}}, "primitive_cell_in_r²SCAN": {"vectors_A": [[3.416, 0.0, 0.0], [0.0, 3.416, 0.0], [0.0, 0.0, 3.416]], "fractional_sites": [["Lu", 0.0, 0.0, 0.0], ["Pd", 0.5, 0.5, 0.5]]}, "doubts": ["Some of these results are doubtful; see the notes after them."], "by_method": {"r²SCAN": {"resistivity_uohm_cm": {"295 K": 7.76, "373 K": 9.86, "673 K": 17.9}, "at_295_K": {"mean_free_path_nm": 10.8, "current_weighted_mean_free_path_nm": 11.1}, "on_the_0_K_Fermi_surface": {"electron_phonon_coupling": 0.289, "transport_coupling": 0.353, "log_mean_phonon_meV": 9.17, "squared_plasma_energy_eV2": 51.1}}, "PBEsol": {"resistivity_uohm_cm": {"295 K": 7.91, "373 K": 10.1, "673 K": 18.2}, "at_295_K": {"mean_free_path_nm": 10.5, "current_weighted_mean_free_path_nm": 10.9}, "on_the_0_K_Fermi_surface": {"electron_phonon_coupling": 0.286, "transport_coupling": 0.346, "log_mean_phonon_meV": 9.22, "squared_plasma_energy_eV2": 48.7}}, "RPBE": {"resistivity_uohm_cm": {"295 K": 7.83, "373 K": 9.96, "673 K": 18.1}, "at_295_K": {"mean_free_path_nm": 11.1, "current_weighted_mean_free_path_nm": 11.4}, "on_the_0_K_Fermi_surface": {"electron_phonon_coupling": 0.265, "transport_coupling": 0.313, "log_mean_phonon_meV": 8.94, "squared_plasma_energy_eV2": 45.4}}, "r²SCAN with spin–orbit coupling": {"resistivity_uohm_cm": {"295 K": 8.2, "373 K": 10.4, "673 K": 18.9}, "at_295_K": {"mean_free_path_nm": 10.4, "current_weighted_mean_free_path_nm": 10.7}, "on_the_0_K_Fermi_surface": {"electron_phonon_coupling": 0.294, "transport_coupling": 0.362, "log_mean_phonon_meV": 9.16, "squared_plasma_energy_eV2": 49.6}}}, "mean_resistivity_at_295_K": {"range_across_methods_as_percent_of_their_mean": 5.5, "over_copper's_in_the_same_functional": {"r²SCAN": 4.68, "PBEsol": 4.88, "RPBE": 4.2, "r²SCAN with spin–orbit coupling": 4.95}}, "convergence_in_r²SCAN_at_295_K": {"meshes": {"electrons": [16, 16, 16], "phonons": [4, 4, 4], "scattering": [16, 16, 16]}, "compared_with": {"electrons": [24, 24, 24], "phonons": [6, 6, 6], "scattering": [24, 24, 24]}, "largest_change_of_the_resistivity_along_an_axis_percent": 0.4}, "notes_on_the_results": {"doubts": ["In PBEsol the program warned that its phonons hadn't converged with their meshes."]}, "run_times": ["r²SCAN relaxation of the crystal, with a search for lower electronic states, in the DFT code (2 atoms): 33 s on 32 vCPUs (AMD EPYC 9755).", "PBEsol relaxation of the crystal, with a search for lower electronic states, in the DFT code (2 atoms): 34 s on 32 vCPUs (Intel Xeon).", "RPBE relaxation of the crystal, with a search for lower electronic states, in the DFT code (2 atoms): 27 s on 32 vCPUs (AMD EPYC 9755).", "r²SCAN phonons and phonon-limited resistivity, in the DFT code, 3 runs (2 atoms): 31 to 60 s each on one H100.", "PBEsol phonons and phonon-limited resistivity, in the DFT code, 2 runs (2 atoms): 33 to 48 s each on one H100.", "RPBE phonons and phonon-limited resistivity, in the DFT code, 2 runs (2 atoms): 37 to 38 s each on one H100.", "r²SCAN with spin–orbit coupling phonons and phonon-limited resistivity, in the DFT code, 2 runs (2 atoms): 50 to 67 s each on one H100."]}